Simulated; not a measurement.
{"formula": "Mo3FeB3", "space_group": "Cmcm", "property": "Bader charges", "method": {"name": "r²SCAN, with Bader's analysis of the density", "program": "our DFT code", "known_error": "In our tests on over 100 crystals, our DFT code's and VASP's mean charges of an element differed by 0.01 e in the median, and by about 0.3 e at most, in perchlorates, where our DFT code's match a calculation with all the electrons."}, "notes": ["A Bader charge is not an oxidation state: in a salt it's usually smaller, and in an alloy it also counts how the atoms share the space.", "Our own script averages the atoms' charges, and gives any maximum of the density on a bond between two like atoms of a non-metal or metalloid to those atoms.", "Electrons between the atoms, as in an electride, count as an atom's unless the density has a maximum there.", "The remaining notes are on the crystal's structure and ground state.", "r²SCAN puts the magnetic metals Cr, Fe and Co too low in energy beside many of their compounds, so one that has been made can seem unstable, most of all where that element is among its competing phases.", "r²SCAN can give a metal moments that are too large, or that the real one lacks, and can choose the wrong order."], "structure": {"cell": {"a": 3.13, "b": 8.494, "c": 10.877}, "sites": [["Mo", "4c", 0, 0.003, 0.25], ["Mo", "8f", 0, 0.2915, 0.1083], ["Fe", "4a", 0, 0, 0], ["B", "4c", 0, 0.7099, 0.25], ["B", "8f", 0, 0.4083, 0.6064]], "relaxed_in": "r²SCAN", "starting_structure": "a calculated one, made by putting other elements into a structure from the Materials Project or the Crystallography Open Database and relaxing it with the learned potential PET-OMat"}, "values": {"mean_charges_e": {"Mo": 0.77, "Fe": 0.06, "B": -0.79}, "mean_basin_volumes_Å3": {"Mo": 12.5, "Fe": 9.9, "B": 8.2}}, "ground_state": {"method": "r²SCAN", "program": "our DFT code", "energy_above_hull_meV_per_atom": 29, "magnetic_order": "ferromagnetic"}, "run_times": {"this_property": ["Our DFT code, r²SCAN single point with Bader charges (14 atoms, 768 k-points, spin-polarised): 68 s on 16 vCPUs (AMD EPYC)."]}}